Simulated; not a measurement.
{"formula": "CoOCl2", "space_group": "Immm", "property": "relaxed structure and formation energy", "method": {"name": "r²SCAN+U+rVV10 (U = 2.3 eV on Co)", "program": "dft", "known_error": "On oxides and halides with a U in our tests, it missed measured formation enthalpies by 0.03 eV per atom and volumes by 2% on average. Its competing phases and elements may have used any of our builds. Put on one zero, their energies agreed within 0.13 meV per atom in nine of ten, but about one magnetic run in fifty ended in another state."}, "notes": ["A learned potential took the relaxation's first steps, and DFT finished it. No distortion of lower symmetry was looked for, except any that an order of spins or orbitals brings, so the crystal may be unstable against one.", "The hull is built from a list of measured and predicted phases of these elements, in the same method. Most of those were relaxed by a learned potential and then loosely by DFT, which in a few left the potential's cell as it was.", "The energies of the metals with a U, and of O₂, F₂ and Cl₂, each have a shift that is fitted to measured formation enthalpies.", "The states at the Fermi level are averaged over about 0.1 eV.", "The formation energy is relative to Co's fitted energy, O₂'s fitted energy and Cl₂'s fitted energy.", "Our list of phases has no other structure of this formula, so none was compared.", "r²SCAN+U+rVV10 can choose the wrong magnetic order, or give one to a crystal that really has none."], "caution": "Some of these results are doubtful; see the notes after them.", "values": {"formation_energy_eV_per_atom": -0.503, "energy_above_hull_meV_per_atom": 292, "band_gap_eV": 0.0, "states_at_fermi_level_per_eV_per_atom": 0.66, "unenhanced_sommerfeld_coefficient_mJ_per_K2_per_mol_of_atoms": 1.54, "density_g_per_cm3": 3.46, "volume_Å3_per_atom": 17.47, "magnetic_order": "ferromagnetic", "kind_of_order_is_decided_in_this_method": false, "net_moment_μB_per_formula_unit": 3.65, "dimensions_of_bonding": 2, "is_polar": false, "nearest_neighbours_Å": {"Co–O": 1.76, "Co–Cl": 2.39}, "neighbours": {"Co": "2 O at 1.76 Å (180° apart) and 4 Cl at 2.39 Å [CoO₂Cl₄ octahedron]", "O": "2 Co at 1.76 Å (180° apart)", "Cl": "2 Co at 2.39 Å (93° apart)"}, "shortest_distances_of_other_pairs_Å": {"Co–Co": 3.47}, "lowest_mixture_of_other_formulas": [{"formula": "CoCl2", "space_group": "R-3m", "share_of_atoms": 0.75, "formation_energy_eV_per_atom": -1.06, "structure_is_from": "the Materials Project"}, {"formula": "O2", "share_of_atoms": 0.25}], "energy_above_that_mixture_meV_per_atom": 292}, "structure": {"cell": {"a": 3.466, "b": 3.516, "c": 11.472}, "sites": [["Co", "2a", 0, 0, 0], ["O", "2d", 0.5, 0, 0.5], ["Cl", "4j", 0.5, 0, 0.1435]], "relaxed_in": "r²SCAN+U+rVV10 (U = 2.3 eV on Co)", "before_relaxation": {"source": "a calculated one from the Alexandria database", "space_group": "Immm", "cell": {"a": 3.475, "b": 3.546, "c": 13.292}, "sites": [["Co", "2a", 0, 0, 0], ["O", "2d", 0.5, 0, 0.5], ["Cl", "4j", 0.5, 0, 0.125]]}}, "notes_on_the_results": {"notes": ["Through its 2 O and 4 Cl, Co shares edges with 2 Co, and corners with 2 Co (Co–O–Co 180°).", "The strongest bonds, judged by their lengths, form layers, and the shortest contact between those is Cl–Cl at 3.47 Å.", "The magnetic order is undecided, since the lowest states are too close to rank with confidence.", "Occupations of the d shells' natural orbitals, out of 1 for each spin, with U = 2.3 eV on Co: Co, majority 1.00 × 3, 0.99, 0.79 and minority 0.99, 0.48, 0.36, 0.31, 0.22.", "The electrons with a U may settle in several states, and this is the lowest that a search found in this cell.", "The crystal comes out as a metal with its U, which suits insulators: a U favours moments, and an order of charges or orbitals that would open a gap can be missed."]}, "run_times": {"relaxation_and_ground_state": ["The learned potential PET-OMat, first guess at the structure, which DFT may not use (4 atoms): 9 s on 4 vCPUs (Intel Xeon).", "r²SCAN+U+rVV10 single point, 19 runs: from 5 s (4 atoms, 243 k-points, light settings) to 22 s (8 atoms, 144 k-points, spin-polarised, light settings) on 4 vCPUs (Intel Xeon), summing to 3.7 min.", "r²SCAN+U+rVV10 single point (16 atoms, 120 k-points, spin-polarised, light settings): 22 s on 16 vCPUs (Intel Xeon).", "r²SCAN+U+rVV10 search for the lowest filling of the orbitals, 2 runs (4 atoms, spin-polarised, light settings): 10 s (48 k-points) and 43 s (64 k-points) on 4 vCPUs (Intel Xeon).", "r²SCAN+U+rVV10 relaxation, 8 runs: from 12 s (4 atoms, 576 k-points, spin-polarised, 6 steps) to 2.4 min (16 atoms, 1,152 k-points, spin-polarised, 5 steps) on 16 vCPUs (Intel Xeon), summing to 7.0 min.", "r²SCAN+U+rVV10 relaxation (4 atoms, 576 k-points, 8 steps): 19 s on 4 vCPUs (Intel Xeon).", "r²SCAN+U+rVV10 single point with band energies (4 atoms, 4,608 k-points, bands at 512 k-points, spin-polarised): 19 s on 16 vCPUs (Intel Xeon).", "Together these used 2.4 vCPU-hours."]}}